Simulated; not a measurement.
{"formula": "Nb3Ir4Zn", "space_group": "P4/mmm", "property": "orbital make-up of the electronic states", "method": {"name": "r²SCAN, with Löwdin's projections of the states", "program": "our DFT code", "known_error": "In our tests on 61 crystals, our DFT code and VASP agreed within 0.05 eV on a centre and 1 point on a share nine times in ten, but another choice of orbitals often changes a share by 10 to 60% of itself, and typically moves a centre by 0.1 eV, or by 0.3 for an early metal's d and 0.7 for a metal's p."}, "notes": ["Our DFT code projects the states on free atoms' orbitals, made orthogonal by Löwdin's method, and our own script averages over energy, so counts and shares are approximate.", "A shell's centre is the mean energy of the middle 80% of its filled states, over all its element's atoms, and its marks are the means around their 10% and 90% points. Its count includes its share of the bonds, so a formally empty shell has one too.", "In our tests against measurement (in arXiv:1505.05245 and arXiv:2007.11150), r²SCAN put the d states of Zn and Cd 1.6 to 3.2 eV too high.", "Energies are from the Fermi level, and states are counted down to −12 eV, or −17 for Nb 4d and Zn 3d. A shell may have gaps between its marks, so its centre is a mean and needn't be a level. Weight in a distant band can pull a mark far out, and the centre too.", "Densities of states are of both spins, and are converged to about 5%, except beside narrow peaks and in dips. Those at the Fermi level are averaged over about 0.1 eV, so beside a steep edge they take in its tail.", "The rest of the states lies in shells that aren't named, such as most elements' outer s, or in no orbital, as between the atoms. Most metals' empty p shells aren't projected on, so their neighbours' counts and shares take in part of that weight.", "These states are calculated without spin–orbit coupling, which would split Ir 5d."], "structure": {"cell": {"a": 2.89, "c": 14.673}, "sites": [["Nb", "1a", 0, 0, 0], ["Nb", "2g", 0, 0, 0.2616], ["Ir", "2h", 0.5, 0.5, 0.1298], ["Ir", "2h", 0.5, 0.5, 0.3861], ["Zn", "1b", 0, 0, 0.5]], "relaxed_in": "r²SCAN", "starting_structure": "a calculated one from the Alexandria database"}, "values": {"filled_shells": {"Nb 4d": {"electrons_per_atom": 4.1, "centre_eV": -2.8, "lower_mark_eV": -5.4, "upper_mark_eV": -0.4}, "Ir 5d": {"electrons_per_atom": 8.0, "centre_eV": -3.07, "lower_mark_eV": -5.2, "upper_mark_eV": -1.0}, "Zn 3d": {"electrons_per_atom": 10.0, "centre_eV": -7.11, "lower_mark_eV": -7.5, "upper_mark_eV": -5.8}}, "states_at_the_fermi_level_per_eV_per_atom": 0.76, "mean_states_per_eV_per_atom_in_ranges_from_the_fermi_level": {"−1.5 to 0 eV": 0.88, "−0.3 to 0 eV": 0.85, "0 to 0.3 eV": 0.68, "0 to 1.5 eV": 0.46}, "shares_at_the_fermi_level_percent": {"Nb 4d": 52, "Ir 5d": 32, "the rest": 16}, "states_at_the_fermi_level_per_eV_per_atom_of_its_element": {"Nb 4d": 1.06, "Ir 5d": 0.49, "Zn 3d": 0.019}}, "ground_state": {"method": "r²SCAN", "program": "our DFT code", "energy_above_hull_meV_per_atom": 59, "magnetic_order": "none"}, "notes_on_the_results": {"notes": ["Within 1.5 eV of the Fermi level the density of states, per eV and atom and averaged over about 0.1 eV, is highest (1.12) at the lower end of that range. Within 1.5 eV of the Fermi level it is lowest (0.30) at +1.20 eV."]}, "run_times": {"this_property": ["Our DFT code, r²SCAN single point with density of states (8 atoms, 432 k-points, 2,645-point k-mesh for the density of states): 13 s on 16 vCPUs (AMD EPYC)."]}}